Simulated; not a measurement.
{"material": "amorphous Co₆₉Fe₁₇Ta₁₄", "nominal_atomic_percent": {"Co": 69.0, "Fe": 17.0, "Ta": 14.0}, "how_its_cells_were_made": "The learned potential PET-OMat-S 1.0 cooled 4 melts of about 100 atoms (starting temperature 1900 to 2300 K) at 15 to 160 K/ps, with its pressure corrected to DFT's, to 45% of their starting temperature, and then to 300 K in a few ps. VASP, in r²SCAN at one k-point, with collinear spin from a ferromagnetic start, then relaxed each glass's atoms and volume at 0 K. So fast a quench leaves more disorder than a real glass has, and the composition may really crystallise or unmix.", "cell": "Number 1 of 4. One cell's values scatter about the glass's.", "atoms_in_the_cell": {"Co": 68, "Fe": 17, "Ta": 14}, "structure": {"method": "A learned potential's quench, relaxed in r²SCAN by VASP.", "cubic_cell_side_angstrom": 10.611, "positions_angstrom": {"Co": [[0.8, 2.81, 3.4], [3.08, 7.86, 2.72], [6.8, 0.47, 9.54], [6.12, 10.53, 4.86], [4.36, 9.75, 2.94], [2.45, 4.11, 2.19], [3.81, 5.94, 1.54], [7.31, 0.89, 1.17], [10.54, 0.37, 6.35], [1.51, 1.41, 5.08], [4.0, 8.48, 4.98], [5.01, 8.21, 0.89], [9.12, 3.19, 7.75], [7.95, 1.68, 5.84], [9.2, 8.18, 0.21], [9.12, 10.55, 10.55], [3.46, 3.05, 4.14], [3.09, 2.17, 6.92], [4.86, 0.05, 0.46], [2.77, 9.67, 1.18], [6.87, 2.46, 8.19], [5.97, 8.56, 6.6], [1.23, 2.76, 0.78], [5.38, 1.93, 6.42], [0.05, 1.62, 9.78], [6.56, 0.13, 7.3], [9.22, 7.48, 4.48], [5.34, 1.3, 2.53], [8.16, 5.08, 8.46], [10.33, 9.05, 7.94], [8.29, 2.62, 10.07], [0.67, 9.39, 10.15], [0.7, 8.54, 1.9], [2.06, 9.86, 3.56], [3.63, 2.46, 0.22], [5.95, 2.71, 4.28], [7.97, 8.98, 8.56], [1.51, 6.23, 2.13], [10.6, 7.3, 6.37], [9.55, 6.94, 8.85], [6.49, 9.64, 2.53], [1.38, 7.55, 4.23], [5.27, 7.23, 3.1], [0.72, 2.44, 7.49], [8.7, 3.36, 3.79], [5.87, 2.33, 0.01], [9.8, 6.88, 2.33], [4.28, 4.56, 10.29], [0.56, 0.3, 1.52], [1.82, 3.84, 5.72], [4.19, 10.15, 7.08], [7.08, 3.39, 1.9], [6.55, 4.38, 9.91], [2.03, 5.12, 10.41], [4.72, 3.54, 1.98], [3.15, 5.73, 4.03], [6.92, 8.21, 4.37], [3.83, 7.7, 7.42], [9.87, 0.99, 4.02], [7.49, 7.5, 1.9], [7.08, 9.24, 0.29], [4.75, 3.36, 8.32], [4.34, 1.01, 8.86], [5.27, 4.86, 3.73], [7.08, 7.01, 9.89], [0.0, 4.5, 1.79], [9.11, 5.12, 5.8], [10.37, 4.0, 9.85]], "Fe": [[3.16, 9.24, 9.22], [4.2, 4.33, 6.05], [1.77, 0.41, 8.03], [5.59, 8.91, 8.97], [2.33, 6.35, 6.12], [3.03, 5.19, 8.16], [0.23, 6.51, 0.09], [2.23, 3.0, 9.1], [7.6, 1.15, 3.48], [2.26, 0.72, 10.32], [6.05, 5.7, 1.29], [0.02, 9.45, 4.42], [4.16, 6.88, 9.77], [10.09, 2.85, 5.6], [2.34, 7.6, 0.35], [1.56, 7.33, 8.53], [5.42, 6.51, 5.44]], "Ta": [[9.01, 9.66, 2.45], [8.56, 5.26, 0.6], [8.96, 0.74, 8.15], [0.34, 5.09, 7.56], [2.79, 1.38, 2.31], [5.59, 5.9, 8.02], [7.64, 5.66, 3.72], [7.98, 7.01, 6.78], [8.43, 9.75, 5.74], [9.46, 2.15, 1.64], [1.86, 9.1, 6.3], [6.94, 4.12, 6.2], [0.31, 5.26, 4.26], [3.79, 0.6, 4.9]]}}, "density": {"method": "The volume that VASP's r²SCAN gave after the learned potential's quench.", "known_error": "Against 31 measured amorphous metals it was 3% high on average, and its root-mean-square error in a change was 9%.", "g_per_cm3": 10.4}}